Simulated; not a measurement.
{"property": "migration barrier, by several methods", "host": "MoS2", "host_structure": "bulk 2H", "defect": "interstitial C", "charge": 0, "unpaired_electrons": 0, "definition": "The highest point of the lowest path that was found on which the guest can travel without end in at least one direction, counted from the defect's lowest form (a form is a relaxed local minimum), at a fixed charge and spin. As for diffusion in equilibrium, the path needn't pass through that form, though a guest that starts there has to get out of it first. The guest may take a host atom's site while that atom stays beside it (within 3.3 Å for the lowest form, unless the path has a lower one, and about 4.7 Å on the way, or 0.3 Å more in the larger cell). It leaves out the energy to form the defect, and any trapping at others. That path is r²SCAN's, for travel within the (0 0 1) plane. A rough first look in r²SCAN tried the charges +4, +2, 0 and −2, and set aside +4 and +2, for which it had no lowest form that held its carriers. This one was taken as the lowest of the rest over part of the gap. It needn't be the stable one at a given Fermi level.", "in_every_method": "The structures are r²SCAN's, in fixed supercells on the host's measured lattice (Physical Review B 65, 092105, 2002), and the other methods' values are at those. A method shares the doubts of those that it builds on. There is no zero-point, thermal or spin–orbit term, and the two functionals have no added dispersion term. The values are for supercells with no spin polarisation, and a state with opposite moments on two parts of the defect can be lower.", "check_against_measurements": "Only the two functionals were set against measurements of anything like this defect. The search can miss a lower form or path, which no later method would mend, and a measured barrier can include trapping or be along a harder direction.", "methods": [{"method": "r²SCAN", "program": "dft", "how": "Plane-wave PAW DFT, on the host's measured lattice (Physical Review B 65, 092105, 2002), with the supercell fixed and all atoms free, but for one far atom in each layer, whose two coordinates along the layer were fixed to keep the layers in register. Forms were relaxed from many starts and joined by climbing-image elastic bands, in r²SCAN at 420 eV, in 72 sites with one mean-value k-point. The search then went on from its low forms and hops in 192 sites with one mean-value k-point. In all it took 235 relaxations and 224 bands in r²SCAN. r²SCAN's barrier is from single points on the deciding structures, at 520 eV with 2×2×2 k-points. Those runs were made earlier, and aren't among the times below.", "known_error": "It missed 10 loosely measured barriers of interstitials, most in nitrides, by 0.43 eV on average (at worst 1.15 too low).", "barrier_eV": 2.16}, {"method": "HSE06", "program": "dft", "how": "r²SCAN's value, plus the change from r²SCAN to HSE06 in self-consistent single points, in 72 sites at 520 eV with one mean-value k-point.", "known_error": "With its own structures it did about as well as r²SCAN on those.", "barrier_eV": 2.11}, {"method": "RPA+ on r²SCAN's orbitals", "program": "dft", "how": "r²SCAN's value, plus the change from r²SCAN to exact exchange with random-phase correlation and a local short-range correction, evaluated once on r²SCAN's orbitals. That is for the whole cell of 72 sites at 500 eV, without the cores' correlation, at the one k-point (½, ½, 0).", "known_error": "It wasn't checked on this sort of defect, and was no nearer than r²SCAN to other guests' measured barriers. Another k-point moved its change by up to 0.24 eV in a test with a small gap, and by 0.03 or less in four others.", "barrier_eV": 2.04, "each_run_with_its_scf": ["27.1 minutes on 32 vCPUs, with 23 GiB", "28.5 minutes on 32 vCPUs, with 23 GiB"]}, {"method": "RPA+ on HSE06's orbitals", "program": "dft", "how": "HSE06's value, plus the change from HSE06 to exact exchange with random-phase correlation and a local short-range correction, evaluated once on HSE06's orbitals. That is for the whole cell of 72 sites at 500 eV, without the cores' correlation, at the one k-point (½, ½, 0).", "known_error": "It wasn't checked on this sort of defect, and was no nearer than r²SCAN to other guests' measured barriers. Other k-points moved its change by up to 0.05 eV in five hops in Si and Ge.", "doubts": ["Some of these results are doubtful; see the notes after them."], "barrier_eV": 2.07, "each_run_with_its_scf": ["34.3 minutes on 32 vCPUs, with 29 GiB", "34.7 minutes on 32 vCPUs, with 29 GiB"], "notes_on_the_results": {"doubts": ["The program warned of gap_may_close, as given below."]}}, {"method": "CCSD(T) embedded in RPA+", "program": "dft", "how": "The value in RPA+ on HSE06's orbitals, plus the change when coupled cluster with singles, doubles and perturbative triples replaces it for 66 electrons on and around 1 C, 3 S and 4 Mo, in the same cell and at the same k-point. It keeps about 8 to 11 virtual natural orbitals for each occupied one, with an MP2 correction for more. The rest of the crystal stays in RPA+.", "known_error": "It wasn't checked on this sort of defect, and was no nearer than r²SCAN to other guests' measured barriers. A larger region or more virtual orbitals moved it by up to 0.03 eV in five simple closed-shell hops.", "doubts": ["Some of these results are doubtful; see the notes after them."], "barrier_eV": 2.03, "each_run_with_its_scf_and_rpa": ["81.1 minutes on 32 vCPUs, with 39 GiB", "79.2 minutes on 32 vCPUs, with 39 GiB"], "notes_on_the_results": {"doubts": ["The region's orbitals weren't clearly set apart from the rest in both structures, so the two regions may not be alike.", "The program warned of embedding_orbital_count_uncertain and gap_may_close, as given below."]}}], "warnings_in_those_runs": {"gap_may_close": "In an SCF for embedding: The band gap may be spurious or overestimated because this calculation uses exact exchange with too few k-points.", "correlation_precision": "With these settings, the correlated method runs partly below double precision.", "embedding_orbital_count_uncertain": "The ccsd_t region doesn't have a well-defined number of occupied orbitals, so its energy can jump between runs."}, "structures": {"about": "r²SCAN's places in the smaller cell, in Å, of the atoms near the change, at the minimum and then at the saddle, where like atoms are paired by nearness. The saddle needn't lie beside the minimum, so the arrows needn't show a single hop, and an atom's periodic image may be nearer to the guest than the place that is shown. A star marks CCSD(T)'s region.", "unit_cell_ang": [[3.169, 0.0, 0.0], [-1.585, 2.744, 0.0], [0.0, 0.0, 12.324]], "supercell_ang": [[9.507, 5.489, 0.0], [0.0, -10.978, 0.0], [0.0, 0.0, -12.324]], "atoms": ["C* 0.00 0.00 0.00 → 1.01 -0.94 0.03", "S* -0.70 0.41 -1.42 → -0.30 -0.04 -0.75", "S* 1.36 -2.59 -0.49 → 1.16 -2.53 -0.74", "Mo* -0.18 -1.72 1.13 → -0.55 -1.86 0.92", "Mo* 1.40 1.02 1.13 → 1.56 1.01 0.97", "Mo* -1.74 1.01 0.93 → -1.78 1.07 0.96", "Mo* 2.98 -1.72 1.05 → 2.99 -1.47 0.96", "S* 2.93 0.12 -0.49 → 3.15 0.28 -0.68", "S -0.23 0.13 2.66 → -0.20 0.08 2.44", "S -1.87 1.09 -3.75 → -1.81 1.05 -3.65", "S -3.44 0.09 -0.55 → -3.39 0.15 -0.57", "S -1.80 2.93 -0.55 → -1.80 2.88 -0.60", "S 1.42 -2.65 2.63 → 1.31 -2.52 2.45", "S -0.23 -1.69 -3.67 → -0.23 -1.70 -3.67", "S 1.35 1.05 -3.67 → 1.36 1.05 -3.65", "S -1.75 -2.58 -0.51 → -2.04 -2.72 -0.63", "S 1.37 2.81 -0.51 → 1.37 2.86 -0.57"]}, "run_times": ["r²SCAN single point, in the DFT code, 2 runs (73 atoms): 10 s each on 16 vCPUs (AMD EPYC).", "HSE06 single point, in the DFT code, 2 runs (73 atoms): 62 to 74 s each on 16 vCPUs (AMD EPYC).", "RPA+ single point on r²SCAN's orbitals, in the DFT code, 2 runs (73 atoms): 1,627 to 1,711 s each on 32 vCPUs (AMD EPYC).", "RPA+ single point on HSE06's orbitals, in the DFT code, 2 runs (73 atoms): 2,060 to 2,083 s each on 32 vCPUs (AMD EPYC).", "CCSD(T) within RPA+ single point on HSE06's orbitals, in the DFT code, 2 runs (73 atoms): 4,755 to 4,866 s each on 32 vCPUs (AMD EPYC)."]}